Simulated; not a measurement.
{"formula": "GaS", "space_group": "P6_3/mmc", "property": "orbital make-up of the electronic states", "method": {"name": "r²SCAN+rVV10, with Löwdin's projections of the states", "program": "our DFT code", "known_error": "In our tests on 61 crystals, our DFT code and VASP agreed within 0.05 eV on a centre and 1 point on a share nine times in ten, but another choice of orbitals often changes a share by 10 to 60% of itself, and typically moves a centre by 0.1 eV, or by 0.3 for an early metal's d and 0.7 for a metal's p."}, "notes": ["Our DFT code projects the states on free atoms' orbitals, made orthogonal by Löwdin's method, and our own script averages over energy, so counts and shares are approximate.", "A shell's centre is the mean energy of the middle 80% of its filled states, over all its element's atoms, and its marks are the means around their 10% and 90% points. Its count includes its share of the bonds, so a formally empty shell has one too.", "Energies are from the valence-band top, and states are counted down to −17 eV. A shell may have gaps between its marks, so its centre is a mean and needn't be a level. Weight in a distant band can pull a mark far out, and the centre too.", "The shares of the highest filled and the lowest empty state are means over any states that are degenerate with them. Those within 0.3 eV can differ, since a flatter band nearby can outweigh that state.", "The rest of the states lies in shells that aren't named, such as most elements' outer s, or in no orbital, as between the atoms.", "The remaining notes are on the crystal's structure and ground state.", "The gap in r²SCAN+rVV10 is typically 20 to 30% too narrow, by our tests."], "structure": {"cell": {"a": 3.579, "c": 15.565}, "sites": [["Ga", "4f", "1/3", "2/3", 0.1717], ["S", "4f", "1/3", "2/3", 0.6029]], "relaxed_in": "r²SCAN+rVV10", "starting_structure": "a measured one from the Crystallography Open Database"}, "values": {"filled_shells": {"Ga 4s": {"electrons_per_atom": 1.0, "centre_eV": -6.95, "lower_mark_eV": -13.2, "upper_mark_eV": -2.6}, "Ga 4p": {"electrons_per_atom": 1.8, "centre_eV": null, "lower_mark_eV": null, "upper_mark_eV": -1.6}, "S 3p": {"electrons_per_atom": 4.5, "centre_eV": -3.43, "lower_mark_eV": -6.7, "upper_mark_eV": -1.5}}, "shares_within_0.3_eV_of_the_valence_band_top_percent": {"S 3p": 73, "Ga 4p": 18, "Ga 4s": 6, "the rest": 3}, "shares_within_0.3_eV_of_the_conduction_band_bottom_percent": {"Ga 4p": 52, "S 3p": 23, "Ga 4s": 6, "the rest": 19}, "shares_of_the_highest_filled_state_percent": {"S 3p": 76, "Ga 4p": 16, "Ga 4s": 6, "the rest": 3}, "shares_of_the_lowest_empty_state_percent": {"Ga 4p": 52, "S 3p": 22, "Ga 4s": 5, "the rest": 22}}, "ground_state": {"method": "r²SCAN+rVV10", "program": "our DFT code", "energy_above_hull_meV_per_atom": 0, "magnetic_order": "none"}, "notes_on_the_results": {"notes": ["Part of Ga 4p lies far down, among the s bands, which pull its lower mark down to −13.6 eV, and can pull its centre too, which comes out at −5.32 eV, so neither is given as a value."]}, "run_times": {"this_property": ["Our DFT code, r²SCAN+rVV10 single point with density of states (8 atoms, 192 k-points, 1,296-point k-mesh for the density of states): 7 s on 16 vCPUs (AMD EPYC)."]}}